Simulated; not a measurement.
{"formula": "La5GaGe2", "space_group": "I4/mcm", "property": "a calculation that gave no result", "of": {"calculation": "the spins' linear response", "settings": {"transition": "Curie", "functional": "r2SCAN"}}, "method": {"name": "the spins' linear response, for the crystal as relaxed in r²SCAN", "program": "dft"}, "notes": ["The remaining notes are on the crystal's structure and ground state.", "r²SCAN can give a metal moments that are too large, or that the real one lacks, and can choose the wrong order."], "caution": "The crystal's structure or ground state is in some doubt; see the notes after the results.", "structure": {"cell": {"a": 8.14, "c": 14.193}, "sites": [["La", "4c", 0, 0, 0], ["La", "16l", 0.1768, 0.6768, 0.1468], ["Ga", "4a", 0, 0, 0.25], ["Ge", "8h", 0.3795, 0.8795, 0]], "relaxed_in": "r²SCAN", "starting_structure": "a calculated one from the Alexandria database"}, "ground_state": {"method": "r²SCAN", "program": "dft", "energy_above_hull_meV_per_atom": 39, "magnetic_order": "ferromagnetic", "kind_of_order_is_decided_in_this_method": false}, "notes_on_the_results": {"notes": ["The calculation in r²SCAN gave no ordering temperature. The response couldn't be completed, as happens where a moment dies on the finer mesh or the state is unstable, so there are no values.", "The remaining notes are on the crystal's structure and ground state.", "The magnetic order is undecided, since a rougher run with opposed spins, which are slight within the atomic spheres, ended near or below parallel spins and wasn't followed up."]}, "run_times": {"this_calculation": ["r²SCAN single point (16 atoms, 32 k-points, spin-polarised, light settings): 33 s on 4 vCPUs (AMD EPYC).", "r²SCAN single point with exchange couplings, stopped by an error (16 atoms, 6×6×6 k-mesh, spin-polarised): 2.1 min on 16 vCPUs (AMD EPYC).", "Together these used 36 vCPU-minutes."]}}